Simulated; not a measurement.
{"formula": "ZrTi2PdN", "space_group": "P4/mmm", "property": "electric field gradients and quadrupole couplings", "method": {"name": "r²SCAN", "program": "dft", "known_error": "In our tests on 74 crystals, 83 quadrupole couplings of various elements lay typically 10% from the measured ones, and within 25% four times in five, though small ones can be far off."}, "notes": ["The gradients are for atoms at rest. Vzz is the tensor's principal value of largest size. A coupling is the size of eQVzz/h, for the isotope's tabulated quadrupole moment Q (Stone, IAEA, INDC(NDS)-0833, 2021)."], "caution": "Some of these results are doubtful; see the notes after them.", "structure": {"cell": {"a": 4.106, "c": 4.427}, "sites": [["Zr", "1a", 0, 0, 0], ["Ti", "2e", 0, 0.5, 0.5], ["Pd", "1c", 0.5, 0.5, 0], ["N", "1b", 0, 0, 0.5]], "relaxed_in": "r²SCAN", "starting_structure": "a calculated one from the Alexandria database"}, "values": {"sites": {"Zr": {"Vzz_1e21_V_per_m2": -11.0, "asymmetry": 0.0, "isotope": "91Zr", "quadrupole_coupling_size_MHz": 46.8, "highest_NQR_line_MHz": 14.0}, "Ti": {"Vzz_1e21_V_per_m2": -9.25, "asymmetry": 0.07, "isotope": "49Ti", "quadrupole_coupling_size_MHz": 55.2, "highest_NQR_line_MHz": 11.8}, "Pd": {"Vzz_1e21_V_per_m2": null}, "N": {"Vzz_1e21_V_per_m2": 0.23, "asymmetry": 0.0, "Vzz_axis": "along c (towards a neighbouring Zr)", "isotope": "14N", "quadrupole_coupling_size_MHz": 0.116, "highest_NQR_line_MHz": 0.087}}}, "ground_state": {"method": "r²SCAN", "program": "dft", "energy_above_hull_meV_per_atom": 75, "magnetic_order": "none"}, "notes_on_the_results": {"notes": ["In 10²¹ V/m², Vzz comes out as −1.83 (asymmetry 0.00) at Pd. That isn't given as a value, since it's what is left of large parts that cancel, on which our codes have disagreed.", "By Löwdin's projections, N's p orbital along the axis of Vzz holds 1.42 electrons, and the two across it 1.43 each on average. These counts move charge from anions to cations, so they compare only between sites with like neighbours, and to about 0.03 electron. In our tests an imbalance of under 0.2 electron followed the gradient poorly.", "At Zr and Ti, a coarser mesh of k-points may change the gradient by up to a quarter, or by 0.04 × 10²¹ V/m² where it is small."]}, "run_times": {"this_property": ["r²SCAN single point with electric field gradients, 2 runs (5 atoms): 11 s (2,420 k-points) and 18 s (5,096 k-points) on 4 vCPUs (AMD EPYC).", "r²SCAN single point (5 atoms, 1,134 k-points): 9 s on 4 vCPUs (AMD EPYC).", "Together these used 2.5 vCPU-minutes."]}}